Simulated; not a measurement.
{"formula": "YSc2In3Se6", "space_group": "C2/m", "property": "lattice thermal conductivity", "of": {"temperature_K": 600}, "method": {"name": "the phonons' Boltzmann equation with three-phonon, four-phonon and isotope scattering, and wave-like tunnelling between branches, on forces from r²SCAN+rVV10", "program": "The DFT code, phono3py 4.13 and FourPhonon 1.3, with our own scripts for the force constants", "known_error": "In our tests near 300 K, some in PBEsol, crystals that were too anharmonic for this method or had imaginary modes came out at 0.3 to 4 times the measured value."}, "notes": ["Y and Sc are ordered here on sites with like surroundings, over which a real sample may mix them at random. The conductivity is the ordered model's. Scattering by disorder is left out, so the disordered alloy's may be several times lower, above all where it mixes unlike masses.", "An element's sites are numbered in the order in which the structure lists them.", "Wavevectors q are in the reciprocal axes of the conventional cell."], "caution": "Some of these results are doubtful; see the notes after them.", "values": {"conductivity_W_per_m_K": null}, "structure": {"cell": {"a": 6.879, "b": 11.895, "c": 7.959, "beta": 106.67}, "sites": [["Y", "2a", 0, 0, 0], ["Sc", "4g", 0, 0.3332, 0], ["In", "2d", 0, 0.5, 0.5], ["In", "4h", 0, 0.1625, 0.5], ["Se", "4i", 0.2799, 0, 0.7994], ["Se", "8j", 0.2414, 0.1733, 0.2053]], "relaxed_in": "r²SCAN+rVV10", "starting_structure": "a calculated one from the Alexandria database"}, "ground_state": {"method": "r²SCAN+rVV10", "program": "dft", "energy_above_hull_meV_per_atom": 40, "magnetic_order": "none"}, "notes_on_the_results": {"notes": ["The conductivity isn't settled, since in displacements as large as thermal motion's at 600 K the cubic forces are 30.0% of the harmonic ones, and we trust force constants of the lattice at rest only up to 30%. The fitted force constants give no imaginary phonon.", "Its phonons' widths are on average 26.9% of their frequencies, counting none as over 100%, where we trust this perturbation theory only up to 8%. Without four-phonon scattering, whose calculated rates are unsure once they are so high, the mean width would be 11.5%. The solution itself came to 0.36 W/(m K), as a mean over directions. That and the figures below may be far off, and count as no values. In our tests, crystals that were too anharmonic mostly came out at 0.4 to 0.9 times their measured conductivities, but CuI at 4 times. The force constants were fitted to the forces in 118 randomly displaced supercells, with Born charges found by perturbation theory with r²SCAN.", "By direction, the solution came to 0.42 W/(m K) along a, 0.41 along b and 0.27 along c, and its principal values are 0.25, 0.41 and 0.42. The lowest lies along the normal to a and b.", "The heat capacity is 1.58 MJ/(m³ K). In displacements as large as classical thermal motion's, the cubic forces are 30% of the harmonic ones. The strongest bonds set that figure, which says little of a loosely held atom. Over all the modes, most of which carry little heat, the phonons' widths are on average 26.9% of their frequencies, and would be 11.5% without four-phonon scattering. Four-phonon collisions make 42% of the scattering of those that carry the heat.", "Half of the heat is carried by phonons below 95 cm⁻¹, and nine tenths below 235, in a spectrum that reaches 276. Half is carried by free paths of over 0.50 nm, in modes that hold 6.6% of the heat capacity. Half is carried by phonons that are faster than 1.5 km/s, and half by those that live longer than 0.35 ps. These medians follow whichever modes still carry the heat, so more scattering can raise them.", "By frequency, in steps of 25 cm⁻¹ from zero, the shares of the heat are 8, 20, 12, 14, 12, 3, 3, 4, 9 and 10%, with 5% above 250. By branch, counted from the lowest at each wavevector, the first 6 carry 6, 2, 4, 3, 10 and 1%, and the other 30 together 74%.", "These are the 8 modes with the largest shares of the heat on this mesh of 810 wavevectors, each with its number of equivalent wavevectors, its frequency, speed and lifetime, and their joint share: branch 5 at q = (0, 1/5, 1/9), ×4, 29 cm⁻¹, 3.7 km/s, 1.8 ps, 2.0%; branch 5 at q = (1/9, 1/5, 0), ×4, 32 cm⁻¹, 3.6 km/s, 1.5 ps, 1.7%; branch 1 at q = (0, 1/5, 1/9), ×4, 15 cm⁻¹, 2.3 km/s, 3.5 ps, 1.5%; branch 5 at q = (1/9, 1/5, −1/9), ×4, 31 cm⁻¹, 3.3 km/s, 1.4 ps, 1.4%; branch 1 at q = (1/9, 0, −1/9), ×2, 12 cm⁻¹, 1.9 km/s, 6.5 ps, 1.2%; branch 5 at q = (1/9, 0, −1/9), ×2, 26 cm⁻¹, 3.9 km/s, 1.3 ps, 1.0%; branch 1 at q = (0, 0, 1/9), ×2, 10 cm⁻¹, 2.2 km/s, 4.1 ps, 0.8%; branch 1 at q = (1/9, 0, 0), ×2, 14 cm⁻¹, 2.4 km/s, 1.6 ps, 0.5%. The modes nearest Γ also stand for the longer waves that the mesh misses, so their shares, and those of the lowest frequencies, depend on the mesh. The four-phonon rates are sampled at random, so the lifetime and share of a mode that is scattered mostly that way can be far off.", "It would be 49% higher without four-phonon scattering, the same with one isotope of each element, and the same by relaxation times. Tunnelling between modes gives 66% of it, or 0.24 W/(m K), which is left out of the shares of the heat above. In grains of 100 nm, whose walls scatter every phonon, it is 0.36 W/(m K), or 100% as much. That includes 0.24 W/(m K) of tunnelling, which was calculated again with the walls' scattering added to the modes' widths. Of the heat in those grains, tunnelling aside, half is carried below 96 cm⁻¹ and nine tenths below 235, and the lowest three branches carry 12%. With tunnelling, the conductivity within such a grain is 0.42 W/(m K) along a, 0.41 along b and 0.26 along c. Tunnelling isn't calculated again for the mean values without four-phonon scattering and with one isotope of each element, but is held at 0.24 W/(m K).", "By the fitted force constants, the lowest optical mode at Γ is 20 cm⁻¹, moving the atoms mostly along c, with 99% of its kinetic energy on In (67% on In1 and 32% on In2); and the lowest mode of the waves that double the cell, at q = (0, 0, 1/2), is 17 cm⁻¹, moving the atoms mostly along c, with 100% of its kinetic energy on In (67% on In1 and 33% on In2). Under 40 cm⁻¹ the fit can be off by tens of cm⁻¹, and can hide a weak instability. A mode can be low because its atoms are heavy, so these shares needn't show which atom is held most loosely.", "At 600 K its phonons are strongly damped. Heat then also shifts their frequencies, which is left out, and can change the value by a third or more.", "A separate calculation of its harmonic spectrum, by frozen waves, found no imaginary mode at its own wavevectors.", "The remaining notes are on the crystal's structure and ground state.", "In r²SCAN+rVV10, a gap as narrow as this crystal's is often half the real one, or less."]}, "run_times": {"this_property": ["Drawing of randomly displaced supercells: 1 s on 4 vCPUs (AMD EPYC).", "r²SCAN+rVV10 single point, 122 runs: from 6 s (36 atoms, 6 k-points) to 32 s (60 atoms, 9 k-points) on 16 vCPUs, summing to 30 min.", "r²SCAN DFPT permittivity and Born charges with their ground state (12 atoms, 84 k-points, 525-point k-mesh for the density and further k-points of its own for the field's response): 4.2 min on 16 vCPUs (AMD EPYC).", "phono3py and FourPhonon, phonon Boltzmann transport with three-phonon scattering and randomly sampled four-phonon processes, after a fit of force constants to given forces (12 atoms, 810 three-phonon q-points): 5.7 min on 16 vCPUs (AMD EPYC).", "Together these used 11 vCPU-hours."]}}